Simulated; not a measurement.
{"formula": "UAs2", "space_group": "P2_1/m", "property": "relaxed structure and ground state", "method": {"name": "LAK", "program": "VASP 6.6.1", "in_general": "The crystal is relaxed with density functional theory in VASP, a plane-wave PAW code, using LAK, a meta-GGA functional, with spin. DFT starts from a learned potential's guess (PET-MAD or PET-OMat) where that lies near the starting structure, and from the starting structure too where the guess goes far. A few collinear magnetic orders are tried wherever a moment survives, and the relaxation keeps the starting symmetry unless such an order lowers it. All this is at 0 K, for perfectly ordered crystals, without zero-point energy, spin–orbit coupling, a Hubbard U or long-range dispersion forces. VASP gives the energies, forces and stresses, and our own optimiser moves the atoms and the cell, with the stress corrected for the finite cutoff.", "caveats": ["The moments on uranium are the spins alone, without the orbital moment, which opposes the spin and is usually as large or larger. The real moments on uranium, and their order, may be quite different, and in many such metals they vanish.", "Spin–orbit coupling, which is left out, splits the 5f bands of uranium, and DFT can miss strong correlation in them, so the real states at the Fermi level may be quite different."]}, "notes": ["The moments on uranium are the spins alone, without the orbital moment, which opposes the spin and is usually as large or larger. The real moments on uranium, and their order, may be quite different, and in many such metals they vanish.", "Uranium has no stable isotope, so this crystal is radioactive."], "caution": "Some of these results are doubtful; see the notes after them.", "values": {"volume_Å3_per_atom": 23.29, "density_g_per_cm3": 9.22, "formation_energy_eV_per_atom": -0.863, "band_gap_eV": 0.0, "magnetic_order": "antiferromagnetic", "net_spin_moment_μB_per_formula_unit": 0.0, "largest_atomic_spin_moment_μB": 2.13}, "structure": {"cell": {"a": 4.108, "b": 3.979, "c": 8.55, "beta": 90.53}, "sites": [["U", "2e", 0.2417, 0.25, 0.2844], ["As", "2e", 0.2532, 0.25, 0.6358], ["As", "2e", 0.7171, 0.25, 0.9978]], "relaxed_in": "LAK", "starting_structure": "a measured one from the Crystallography Open Database", "before_relaxation": {"space_group": "P4/nmm", "origin_choice": 2, "cell": {"a": 3.954, "c": 8.116}, "sites": [["U", "2c", 0.25, 0.25, 0.2827], ["As", "2a", 0.75, 0.25, 0], ["As", "2c", 0.25, 0.25, 0.641]]}}, "measured": ["Measured at an unlisted temperature, in space group P4/nmm: a = 3.954 Å and c = 8.116 Å (Journal de Physique (Paris) 26, 561, 1965; COD 1541347). The relaxed volume is 10.1% larger. The relaxed crystal is less symmetric than the measured one: its cell's shape differs by strains of up to 2.6%, and its atoms are displaced by up to 0.13 Å."], "notes_on_the_results": {"notes": ["Relaxed UAs₂: space group P2_1/m, 6 atoms in the primitive cell, 23.29 Å³ per atom, 9.22 g/cm³", "The crystal began in space group P4/nmm with 6 atoms in the primitive cell, and lost some of that symmetry.", "Neighbours: U has 9 As at 2.93 to 3.25 Å. As1 has 5 U (2 at 2.93, 2 at 2.95 and 1 at 3.00 Å). As2 has 4 As (2 at 2.67 and 2 at 3.06 Å, the nearest two 96° apart) and 4 U (2 at 3.13, 1 at 3.15 and 1 at 3.25 Å). The shortest U–U distance is 3.98 Å.", "Formation energy: −0.863 eV per atom, from distorted γ-U (space group Fmmm, antiferromagnetic in LAK, unlike the real metal; LAK puts this form 40 meV per atom lower than α-U) and grey As (space group R-3m).", "Magnetism: antiferromagnetic, with no net moment. Spins are parallel out to 3.98 Å, and opposed in all of the U–U pairs at 4.11 Å and in none at 4.65 Å. The spins form (100) layers 2.1 Å apart, two up and two down. The moments within atomic spheres, whose radii are about 0.4 of each atom's shortest bond and so grow with it, are U ±2.13, As2 ±0.05, As1 ±0.04 μB.", "This is the lowest state found from seven collinear starts. On the structure to which parallel spins first relaxed, rougher runs with fewer k-points give the states these energies in meV per U, by the share of U–U pairs that are opposed: this order (half at 4.02 Å, half at 4.71 Å and half at 5.54 Å), −133; all at 4.02 Å, half at 4.71 Å and half at 5.54 Å, −15.6; none at 4.02 Å, all at 4.71 Å and all at 5.54 Å, −13.4; none at 4.02 Å, all at 4.71 Å and none at 5.54 Å, −11.6; parallel, 0. With each relaxed and with the full k-points, this state lies 50 meV per U below parallel spins. The list leaves out further states, from −1.4 up.", "The fillings of the 5f orbitals in these states weren't compared, so some of the difference between them may not be a coupling of the spins. A test from parallel spins can end in the filling that they have here, and so can't rule that out.", "Parallel spins gain 110 meV per U by a distortion that changes the crystal's symmetry, to which an opposed order led, and the comparison allows for that. Much of that gain may come from another filling of the f orbitals, and not from the atoms' moves.", "The list is from before parallel spins gained 110 meV per U, so its differences hold much of that gain, and aren't couplings of the spins.", "Band gap (LAK): none, as the valence and conduction bands overlap, by at least 0.34 eV. The density of states at the Fermi level, averaged over about 0.1 eV, is 0.23 per eV per atom. Spin–orbit coupling, which is left out, splits the 5f bands of uranium, and DFT can miss strong correlation in them, so the real states at the Fermi level may be quite different."]}, "run_times": {"this_calculation": ["VASP, LAK single point, 7 runs (light settings): from 82 s (6 atoms, 75 k-points, spin-polarised) to 9.2 min (12 atoms, 98 k-points, spin-polarised) on 4 vCPUs (Intel Xeon), summing to 29 min.", "VASP, LAK single point, 7 runs (spin-polarised): from 3.8 min (6 atoms, 384 k-points) to 39 min (12 atoms, 96 k-points, light settings) on 16 vCPUs, summing to 94 min.", "The learned potential PET-OMat, finite-difference Hessian to precondition DFT's relaxation, 6 runs: from 8 s to 12 s (both of those: 12 atoms) on 4 vCPUs (AMD EPYC), summing to 57 s.", "VASP, LAK relaxation, 4 runs (spin-polarised): from 7.3 min (6 atoms, 192 k-points, 5 steps) to 2.9 h (12 atoms, 72 k-points, 6 steps) on 16 vCPUs, summing to 5.6 h.", "VASP, LAK relaxation, 2 runs (12 atoms, 180 k-points, spin-polarised): 40 min (4 steps) and 1.7 h (12 steps) on 32 vCPUs (AMD EPYC).", "VASP, LAK single point with band energies (12 atoms, 180 k-points, bands at 214 k-points, spin-polarised): 47 min on 32 vCPUs (Intel Xeon).", "Together these used 217 vCPU-hours."]}}